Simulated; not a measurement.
{"formula": "Ca2GeO4", "space_group": "Pnma", "property": "core-level binding energy in X-ray photoemission", "of": {"line": "O 1s"}, "method": {"name": "HSE06 without the valence electrons' spin–orbit coupling, with a core electron taken out of one atom in a supercell of 56 atoms, and the valence electrons relaxed (ΔSCF)", "program": "dft", "known_error": "In our tests without moments, this calculation in HSE06 missed 25 measured lines of B to Ti by 0.45 eV on average, mostly on the low side."}, "notes": ["The hole leaves the supercell charged. The DFT code adds 0.71 eV for its periodic images, with the electrons' permittivity of 2.9 to 3.1 that it gives in r²SCAN.", "Counted from the valence band's top, an energy tells as much of that top as of the atom's charge, and a spectrum that is counted from the Fermi level would lie higher.", "The sites of O are numbered as the structure lists them, and a value without a site is the mean over its atoms.", "The energies are the calculation's own, with no measured line to set their scale. In the supercell, the DFT code's search for a lower state of the electrons was off. Satellites, vibrations and surfaces are left out.", "The remaining notes are on the crystal's structure and ground state.", "The gap in r²SCAN is typically 20 to 30% too narrow, by our tests."], "caution": "The crystal's structure or ground state is in some doubt; see the notes after the results.", "values": {"binding_energy_from_the_valence_band_top_eV": 526.53, "binding_energy_from_the_valence_band_top_by_site_eV": {"O1": 526.52, "O2": 526.81, "O3": 526.39}, "counted_from": "the valence band's top"}, "structure": {"cell": {"a": 11.388, "b": 6.778, "c": 5.238}, "sites": [["Ca", "4a", 0, 0, 0], ["Ca", "4c", 0.2204, 0.25, 0.4922], ["Ge", "4c", 0.4039, 0.25, 0.9303], ["O", "4c", 0.0461, 0.25, 0.7124], ["O", "4c", 0.4072, 0.25, 0.2634], ["O", "8d", 0.1637, 0.5438, 0.2837]], "relaxed_in": "r²SCAN", "starting_structure": "a measured one from the Crystallography Open Database"}, "ground_state": {"method": "r²SCAN", "program": "dft", "energy_above_hull_meV_per_atom": 0, "magnetic_order": "none"}, "notes_on_the_results": {"notes": ["The same calculation in plain r²SCAN gives a mean of 528.04 eV. Part of that difference is the core's own, and alike in all of the element's crystals.", "The remaining notes are on the crystal's structure and ground state.", "Learned potentials relaxed some other structures of this formula and put them higher, and DFT didn't calculate them, so one may still be lower."]}, "run_times": {"this_property": ["HSE06 single point (28 atoms, 16 k-points): 18 s on 16 vCPUs (AMD EPYC).", "r²SCAN DFPT permittivity and Born charges with their ground state (28 atoms, 24 k-points, further k-points of its own for the field's response): 15 s on 16 vCPUs (AMD EPYC).", "pydefect, image-charge correction: 1 s on 4 vCPUs (Intel Xeon).", "HSE06 ΔSCF core-level binding energy from a ground state and a spin-polarised core-hole run, 2 runs (56 atoms, 8 k-points): 24 to 28 min each on 16 vCPUs.", "HSE06 ΔSCF core-level binding energy from a ground state and a spin-polarised core-hole run (56 atoms, 8 k-points): 16 min on 32 vCPUs (AMD EPYC).", "r²SCAN single point (28 atoms, 16 k-points): 22 s on 4 vCPUs (Intel Xeon).", "r²SCAN ΔSCF core-level binding energy from a ground state and a spin-polarised core-hole run, 3 runs (56 atoms, 8 k-points): 55 to 73 s each on 16 vCPUs (AMD EPYC), summing to 3.1 min.", "Together these used 23 vCPU-hours."]}}